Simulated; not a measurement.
{"formula": "Tl2Ca2PuO6", "space_group": "C2/m", "property": "effective masses", "method": {"name": "r²SCAN without spin–orbit coupling or phonons, as the bare bands' conductivity masses, averaged over each edge's carriers at 300 K", "program": "The DFT code and BoltzTraP2 26.3.1"}, "notes": ["A carrier's mass is the harmonic mean over directions.", "The distance to the next band is the least at one k-point, among the states within 0.1 eV of the edge.", "A density-of-states mass is that of one band with both spins which would hold as many carriers.", "The moments are held in their order, which a real crystal may have lost at 300 K. Another order, even of nearly the same energy, can halve or double a heavy mass.", "In reality an actinide's 5f bands are much changed by spin–orbit coupling and by correlation, which are left out, so the figures for any edge that is made of them are only a rough guide.", "Coordinates of k are in the reciprocal axes of the conventional cell.", "The remaining notes are on the crystal's structure and ground state.", "A partly filled 5f shell has several states in r²SCAN, and a calculation can end in one that is up to 0.1 eV per atom above the lowest, with another gap and another ranking of the magnetic orders.", "r²SCAN puts the filled 5f levels of plutonium too high and the empty ones too low, so the real gap may be much wider than r²SCAN's, as it was by 1.5 to 2 eV in our tests of three dioxides.", "r²SCAN can choose the wrong magnetic order, or give one to a crystal that really has none."], "caution": "Some of these results are doubtful; see the notes after them.", "structure": {"cell": {"a": 6.04, "b": 10.21, "c": 6.71, "beta": 108.37}, "sites": [["Tl", "4g", 0, 0.1667, 0], ["Ca", "4h", 0, 0.3377, 0.5], ["Pu", "2c", 0, 0, 0.5], ["O", "4i", 0.2331, 0, 0.3147], ["O", "8j", 0.202, 0.1485, 0.6636]], "relaxed_in": "r²SCAN", "starting_structure": "a calculated one from the Alexandria database"}, "values": {"electron_mass_mₑ": 3.2, "electron_masses_by_direction_mₑ": {"at 11° from a": 2.4, "at 11° from the normal to the ab plane": 3.7, "along b": 4.0}, "electron_density_of_states_mass_mₑ": 1.7, "effective_density_of_conduction_states_at_300_K_per_cm3": 5.7e+19, "conduction_bottom_at": "zone-boundary point k = (0, 0, 0.5)", "distance_to_the_next_conduction_band_of_its_spin_eV": 0.15, "distance_to_the_conduction_bottom_of_the_other_spin_eV": 0.68, "hole_mass_mₑ": 4.8, "hole_masses_by_direction_mₑ": {"along b": 3.8, "at 6° from c": 4.9, "at 6° from the normal to the bc plane": 6.5}, "hole_density_of_states_mass_mₑ": 2.6, "effective_density_of_valence_states_at_300_K_per_cm3": 1.1e+20, "valence_top_at": "zone-boundary point k = (0, 1, 0.5)", "distance_to_the_next_valence_band_of_its_spin_eV": 0.68, "distance_to_the_valence_top_of_the_other_spin_eV": 0.78}, "ground_state": {"method": "r²SCAN", "program": "dft", "energy_above_hull_meV_per_atom": 77, "magnetic_order": "ferromagnetic", "kind_of_order_is_decided_in_this_method": false}, "notes_on_the_results": {"notes": ["The gap of these bands, 0.71 eV, is well under HSE06's, 2.22, so their edges may be other states than the real ones, or have other shapes.", "The remaining notes are on the crystal's structure and ground state.", "The ground state's moments on plutonium are the spins alone, without the orbital moments that spin–orbit coupling brings. The real moments on plutonium, and their order, may be quite different, or they may vanish.", "The magnetic order is undecided, since the lowest states are too close to rank with confidence.", "The gap depends on the order: in r²SCAN and on the same k-points, another state, with opposed spins and no net moment, has a gap that is 0.12 eV wider."], "on_the_method": {"known_error": "We have no test on magnets or on bands as narrow as its electrons' and holes', whose masses depend strongly on the functional, and whose real carriers often hop as small polarons."}}, "run_times": {"this_property": ["r²SCAN single point with band energies, 4 runs (11 atoms, 192 k-points, spin-polarised): from 18 s to 46 s (both of those: bands at 320 k-points) on 16 vCPUs, summing to 1.8 min.", "BoltzTraP2, band interpolation and Boltzmann transport (11 atoms, 3 bands, 244 irreducible k-points): 4 s on 4 vCPUs (Intel Xeon).", "Together these used 29 vCPU-minutes."]}}